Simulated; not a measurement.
{"formula": "LiNbO3", "space_group": "R3c", "property": "relaxed structure and ground state", "method": {"name": "B3LYP", "program": "dft", "in_general": "The crystal is relaxed with density functional theory in a plane-wave PAW code, using B3LYP, a hybrid functional that was fitted to molecules, with a fifth of exact exchange, with spin. DFT starts from a learned potential's guess (PET-MAD or PET-OMat) where that lies near the starting structure, and from the starting structure too where the guess goes far. A few collinear magnetic orders are tried wherever a moment survives, and the relaxation keeps the starting symmetry unless such an order lowers it. All this is at 0 K, for perfectly ordered crystals, without zero-point energy, spin–orbit coupling, a Hubbard U or long-range dispersion forces. Here r²SCAN relaxes each crystal first and searches its magnetic orders. B3LYP then relaxes it again on a coarser k-mesh, and its energy is corrected to the usual mesh by the change that r²SCAN shows between the two. In HSE06, where we tested it, that leaves an error of about 2 meV per atom in an insulator, and up to 20 in a metal. Where both functionals give a crystal no moments and a gap of over 0.15 eV, and r²SCAN shows that the coarser mesh displaces its structure, that is corrected in the same way."}, "structure": {"cell": {"a": 5.173, "c": 13.986}, "sites": [["Li", "6a", 0, 0, 0], ["Nb", "6a", 0, 0, 0.2199], ["O", "18b", 0.0472, 0.3413, 0.283]], "relaxed_in": "B3LYP", "starting_structure": "a measured one from the Crystallography Open Database", "before_relaxation": {"space_group": "R3c", "cell": {"a": 5.151, "c": 13.865}, "sites": [["Li", "6a", 0, 0, 0], ["Nb", "6a", 0, 0, 0.2171], ["O", "18b", 0.0478, 0.3428, 0.2812]]}}, "values": {"volume_Å3_per_atom": 10.81, "density_g_per_cm3": 4.54, "formation_energy_eV_per_atom": -2.853, "band_gap_eV": 5.35, "least_direct_gap_eV": 5.39, "magnetic_order": "none"}, "measured": ["Measured at 300 K: a = 5.151 Å and c = 13.865 Å (Boysen and Altorfer, Acta Crystallographica B, 1994; COD 2101175). The relaxed volume is 1.7% larger. In the measured cell, the relaxed fractional coordinates put every atom within 0.03 Å of its measured place."], "notes_on_the_results": {"notes": ["Relaxed LiNbO₃: space group R3c, 10 atoms in the primitive cell, 10.81 Å³ per atom, 4.54 g/cm³", "Neighbours: Li has 6 O (3 at 2.07 and 3 at 2.28 Å) [LiO₆ octahedron, angles 75 to 109°]. Nb has 6 O (3 at 1.88 and 3 at 2.15 Å) [NbO₆ octahedron, uneven bonds, angles 80 to 100°]. O has 2 Nb at 1.88 and 2.15 Å and 2 Li at 2.07 and 2.28 Å. The shortest Li–Nb distance is 3.08 Å, Li–Li 3.79 Å and Nb–Nb 3.79 Å.", "Formation energy: −2.853 eV per atom, from bcc Li (space group Im-3m), bcc Nb (space group Im-3m) and O₂ molecules.", "Magnetism: no moments.", "r²SCAN had relaxed the crystal to 10.58 Å³ per atom.", "Band gap (B3LYP): 5.35 eV, indirect, from a point near k = (0, 0, 0.37) to a point near k = (0.22, 0.39, 1). The least direct gap is 5.39 eV, at Γ. On this structure r²SCAN's gap is 3.99 eV, and its least direct gap is 4.03 eV. Here k is in the reciprocal axes of the conventional cell."]}, "run_times": {"this_calculation": ["r²SCAN single point, 4 runs (10 atoms): from 2 s (3×3×3 k-mesh) to 10 s (108 k-points, spin-polarised) on 4 vCPUs (AMD EPYC), summing to 21 s.", "r²SCAN relaxation (10 atoms, 108 k-points, 8 steps): 14 s on 4 vCPUs (AMD EPYC).", "B3LYP relaxation (10 atoms, 3×3×3 k-mesh, 7 steps): 30 s on 16 vCPUs (AMD EPYC).", "r²SCAN single point with band energies, 2 runs (10 atoms, 108 k-points): 5 s (bands at 29 k-points) and 7 s (bands at 67 k-points) on 4 vCPUs (AMD EPYC).", "B3LYP single point with band energies (10 atoms, 4×4×4 k-mesh, bands at 4 k-points): 16 s on 16 vCPUs (AMD EPYC).", "Together these used 15 vCPU-minutes."]}}